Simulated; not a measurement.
{"conductor": "Al (fcc)", "boundary": "Σ17 (410)[001] symmetric tilt boundary", "disorientation_deg": 28.1, "series": ["The resistance of grain boundaries in Al (fcc): symmetric tilt about [001]", "The resistance of the Σ17 (410)[001] symmetric tilt boundary in cubic conductors"], "method": "Landauer transmission at zero bias between two semi-infinite perfect crystals, from plane-wave PAW DFT in our DFT code, in r²SCAN, PBEsol and LAK (the meta-GGA of Lebeda, Aschebrock and Kümmel), all on one structure. The junction's potential comes from a slab of 102 atoms, with about 15 Å or more of each crystal, k-points that span 38 Å or more, a Gaussian smearing of 0.1 eV and no search for lower electronic states. Each crystal's potential comes from a bulk run of its own. The plane waves fade out smoothly around 300 eV in r²SCAN, 300 eV in PBEsol and 570 eV in LAK. The conductance per area, G, is averaged over the electrons' energies at 300 K, with the atoms at rest, and is summed over 603 inequivalent k-points in r²SCAN, which the program refined. With G₁ and G₂ the perfect crystals' ballistic conductances, the specific resistance is 1/G − (1/G₁ + 1/G₂)/2, a formula that takes the arriving electrons' directions to be randomised. 1 fΩ m² is 10⁻¹⁵ Ω m². In r²SCAN, PBEsol and LAK we left out the program's second self-consistent run, at 300 K and on refined k-points.", "structure_found_by": "The clean boundary is flat, ordered and at 0 K. 987 trials on interatomic potentials, ranked by the learned potential PET-MAD, proposed its forms. r²SCAN relaxed the best in a periodic bicrystal, whose boundaries are about 14 Å apart, and this is the lowest that ended soundly, or the simplest that ties with it. It was then set between two perfect crystals at r²SCAN's lattice, which were held at the offset of that bicrystal's grains, and r²SCAN relaxed the 20 Å between them again, in a slab with about 7 Å or more of each.", "tests": "On 15 ordered grain boundaries in 11 conductors, 25 Å of each crystal in the slab changed the resistance by at most 0.5%. Relaxing a region about 10 Å thicker around each of those boundaries changed its resistance by at most 2%. As a second code, SIESTA with TBtrans repeated 200 of our smaller ordered boundaries in PBEsol, on the same structures and by the same formula. Of those, 95 had a guest, and 183 were drawn at random. It gave no result on 2 more. Our DFT code's whole resistance differed from SIESTA's by a median 1.3%, and by at most 20%.", "lab_check": "This method missed its lab check. As a share of what measured polycrystals show for each boundary crossed, which is itself uncertain by up to twofold, the median resistance of clean coincidence boundaries was about 90% in Al, 20% in Cu and 20% in Ni. Against less certain measurements it was about 50% in Au and 80% in Mo. Aluminium's coherent twin resisted 9 times as much as in its one measurement, in each of two programs. Earlier studies by this method missed too, as real boundaries in bulk metals resisted more than the calculated ones.", "results": {"r²SCAN": {"specific_resistance_fOhm_m2": 0.323, "conductance_per_fOhm_m2": 0.9886, "perfect_crystal's_ballistic_conductance_per_fOhm_m2": 1.45, "percent_of_channels_reflected": 31.9, "program's_estimate_of_the_k_sum's_error_in_the_conductance_percent": 0.7}, "PBEsol": {"specific_resistance_fOhm_m2": 0.293, "conductance_per_fOhm_m2": 1.055, "perfect_crystal's_ballistic_conductance_per_fOhm_m2": 1.53, "percent_of_channels_reflected": 30.9, "program's_estimate_of_the_k_sum's_error_in_the_conductance_percent": 0.7}, "LAK": {"specific_resistance_fOhm_m2": 0.33, "conductance_per_fOhm_m2": 0.9701, "perfect_crystal's_ballistic_conductance_per_fOhm_m2": 1.43, "percent_of_channels_reflected": 32.0, "program's_estimate_of_the_k_sum's_error_in_the_conductance_percent": 0.7}}, "range_across_methods_as_percent_of_their_mean": 11.8, "resistivity_that_one_such_boundary_across_a_line_every_10_nm_would_add_uOhm_cm": {"r²SCAN": 3.23, "PBEsol": 2.93, "LAK": 3.3}, "copper_calculated_likewise": {"boundary": "Σ17 (410)[001] symmetric tilt boundary", "specific_resistance_fOhm_m2": {"r²SCAN": 0.127, "PBEsol": 0.126, "LAK": 0.132}, "this_boundary's_over_that": {"r²SCAN": 2.5, "PBEsol": 2.3, "LAK": 2.5}}, "the_boundary": {"about": "In r²SCAN, for the clean boundary in the periodic bicrystal. A bond joins atoms within 3.41 Å. An atom is disturbed if its neighbours lie, as a root mean square, over a tenth of the shortest bond from their places in either grain.", "lattice_constants_A": [3.995, 3.995, 3.995], "energy_J_m2": 0.667, "excess_volume_A3_per_A2": 0.39, "repeat's_area_A2": 32.9, "the_boundary's_plane_is": "no mirror or glide plane", "disturbed_atoms_per_nm2": 27.4, "net_bonds_missing_per_nm2": 18.2, "shortest_distances_A": {"bicrystal": {"Al–Al": 2.59}, "bulk": {"Al–Al": 2.82}}}, "its_electrons": {"method": "r²SCAN", "percent_reflected_at_0.15_eV_below_the_Fermi_level_at_it_and_0.15_eV_above": [30, 32, 32]}, "structure": {"repeat_in_the_plane_A": [[3.9947, 0.0, 0.0], [-1.9973, 8.2352, 0.0]], "lower_crystal": {"fills_the_heights_below_A": 3.926, "vectors_A": [[-3.9947, 0.0, 0.0], [-1.9973, -8.2352, 0.0], [-1.9973, -1.9377, 0.4844]], "atoms_A": [["Al", 0.999, 4.095, 7.075]]}, "atoms_between_A": [["Al", -0.999, 7.469, 4.175], ["Al", 0.999, 5.53, 4.659], ["Al", 2.996, 3.588, 5.137], ["Al", 0.999, 1.654, 5.619], ["Al", 0.999, 7.946, 6.093], ["Al", -0.999, 6.008, 6.579], ["Al", 0.999, 4.067, 7.068], ["Al", 2.996, 2.133, 7.548], ["Al", 0.999, 0.198, 8.023], ["Al", 0.999, 6.481, 8.51], ["Al", -0.999, 4.535, 9.007], ["Al", 0.999, 2.615, 9.512], ["Al", 2.996, 0.689, 9.967], ["Al", -0.999, 6.98, 10.411], ["Al", 0.999, 4.987, 10.961], ["Al", 2.996, 3.072, 11.54], ["Al", 0.999, 1.258, 11.945], ["Al", 0.999, 7.435, 12.293], ["Al", -0.999, 5.433, 12.776], ["Al", 2.996, 1.647, 14.034], ["Al", -0.999, 7.863, 14.04], ["Al", 0.999, 3.708, 14.275], ["Al", -0.999, 5.522, 15.367], ["Al", 0.999, 7.506, 15.81], ["Al", 0.999, 1.296, 16.135], ["Al", 2.996, 3.114, 16.536], ["Al", 0.999, 5.033, 17.146], ["Al", -0.999, 7.036, 17.701], ["Al", 2.996, 0.746, 18.126], ["Al", 0.999, 2.66, 18.585], ["Al", -0.999, 4.585, 19.088], ["Al", 0.999, 6.534, 19.59], ["Al", 0.999, 0.25, 20.078], ["Al", 2.996, 2.185, 20.548], ["Al", 0.999, 4.12, 21.028], ["Al", -0.999, 6.056, 21.518], ["Al", 0.999, 7.996, 21.999], ["Al", 0.999, 1.703, 22.475], ["Al", 2.996, 3.638, 22.955], ["Al", 0.999, 5.579, 23.434]], "upper_crystal": {"fills_the_heights_above_A": 23.689, "vectors_A": [[3.9947, 0.0, 0.0], [1.9973, 8.2352, 0.0], [1.9973, 1.9377, 0.4844]], "atoms_A": [["Al", 0.999, 4.14, 21.024]]}}, "run_times": ["r²SCAN relaxation between two leads, in our DFT code (68 atoms): 10 s on one H100.", "r²SCAN transmission in our DFT code (102 atoms): 43 s on one H100.", "PBEsol transmission in our DFT code (102 atoms): 53 s on one H100.", "LAK transmission in our DFT code (102 atoms): 81 s on one H100."]}